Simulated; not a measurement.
{"formula": "CsNaThCl6", "space_group": "P-31c", "property": "orbital make-up of the electronic states", "method": {"name": "r²SCAN+rVV10, with Löwdin's projections of the states", "program": "our DFT code", "known_error": "In our tests on 61 crystals, our DFT code and VASP agreed within 0.05 eV on a centre and 1 point on a share nine times in ten, but another choice of orbitals often changes a share by 10 to 60% of itself, and typically moves a centre by 0.1 eV, or by 0.3 for an early metal's d and 0.7 for a metal's p."}, "notes": ["Our DFT code projects the states on free atoms' orbitals, made orthogonal by Löwdin's method, and our own script averages over energy, so counts and shares are approximate.", "A shell's centre is the mean energy of the middle 80% of its filled states, over all its element's atoms, and its marks are the means around their 10% and 90% points. Its count includes its share of the bonds, so a formally empty shell has one too.", "Energies are from the valence-band top, and states are counted down to −12 eV, or −17 for Cs 5p, Th 6d and Cl 3p. A shell may have gaps between its marks, so its centre is a mean and needn't be a level. Weight in a distant band can pull a mark far out, and the centre too.", "The shares of the highest filled and the lowest empty state are means over any states that are degenerate with them. Those within 0.3 eV can differ, since a flatter band nearby can outweigh that state.", "In reality the 5f states of Th are much changed by spin–orbit coupling and by correlation, which are left out, so their figures are only a rough guide.", "The rest of the states lies in shells that aren't named, such as most elements' outer s, or in no orbital, as between the atoms. Most metals' empty p shells aren't projected on, so their neighbours' counts and shares take in part of that weight.", "The empty d shell of Cs isn't projected on, so the other atoms' shares take in part of that weight.", "The d shell of Th is wide enough to take in part of the neighbours' states, so its weight in the filled states can be too high.", "The f shell of Th is empty in the free atom, so its count is mixed in from other states, and its weight in the filled states depends much on the projection.", "r²SCAN puts the empty f levels of Th too low, so their share of the lowest empty states can be too high.", "These states are calculated without spin–orbit coupling, which would split Cs 5p, Th 5f and Th 6d.", "The remaining notes are on the crystal's structure and ground state.", "The gap of a halide in r²SCAN+rVV10 is typically 25 to 35% too narrow, by our tests."], "structure": {"cell": {"a": 7.15, "c": 14.808}, "sites": [["Cs", "2b", 0, 0, 0], ["Na", "2c", "1/3", "2/3", 0.25], ["Th", "2d", "2/3", "1/3", 0.25], ["Cl", "12i", 0.0088, 0.3795, 0.645]], "relaxed_in": "r²SCAN+rVV10", "starting_structure": "a calculated one from the Alexandria database"}, "values": {"filled_shells": {"Cs 5p": {"electrons_per_atom": 6.0, "centre_eV": -5.36, "lower_mark_eV": -5.4, "upper_mark_eV": -5.2}, "Th 6d": {"electrons_per_atom": 2.0, "centre_eV": null, "lower_mark_eV": null, "upper_mark_eV": -1.0}, "Th 5f": {"electrons_per_atom": 0.6, "centre_eV": -0.48, "lower_mark_eV": -0.9, "upper_mark_eV": -0.3}, "Cl 3p": {"electrons_per_atom": 5.5, "centre_eV": -0.74, "lower_mark_eV": -1.7, "upper_mark_eV": -0.1}}, "shares_within_0.3_eV_of_the_valence_band_top_percent": {"Cl 3p": 98, "Th 5f": 1, "the rest": 1}, "shares_within_0.3_eV_of_the_conduction_band_bottom_percent": {"Th 5f": 95, "Cl 3p": 2, "the rest": 2}, "shares_of_the_highest_filled_state_percent": {"Cl 3p": 98, "the rest": 2}, "shares_of_the_lowest_empty_state_percent": {"Th 5f": 98, "the rest": 2}}, "ground_state": {"method": "r²SCAN+rVV10", "program": "our DFT code", "energy_above_hull_meV_per_atom": 58, "magnetic_order": "none"}, "notes_on_the_results": {"notes": ["Part of Th 6d lies far down, among the s bands, which pull its lower mark down to −13.0 eV, and can pull its centre too, which comes out at −3.24 eV, so neither is given as a value.", "The highest energy at which Cs 5p holds most of the states is −5.33 eV, and the next band begins 3.45 eV above that."]}, "run_times": {"this_property": ["Our DFT code, r²SCAN+rVV10 single point with density of states (18 atoms, 48 k-points, 324-point k-mesh for the density of states): 62 s on 16 vCPUs (Intel Xeon)."]}}